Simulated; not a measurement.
{"formula": "Y4P3", "space_group": "R-3m", "property": "optical response and colour of a metal", "method": {"name": "r²SCAN+rVV10", "program": "dft", "known_error": "In our tests on 21 metals, its reflectance near 633 nm missed the measured one by 4 percentage points in the median, but by 19 to 28 in copper, TiN and AuAl₂, and in an earlier test by 38 in VN."}, "notes": ["The spectrum is that of independent particles, without local fields or spin–orbit coupling. The free electrons' damping isn't calculated, but taken as 0.1 eV. The transitions between bands are smeared by 0.1 eV, and their lifetimes, which would smooth peaks and dips, are left out.", "A reflectance is a flat surface's at normal incidence, and the colour is that of its mirror reflection in daylight. They and ε are means over polarisations. The film is free-standing and has that mean ε, and the sunlight is AM1.5G. The sphere is far smaller than the wavelength, and a value for a range is a mean over photon energy. The dip is the lowest clear local minimum from 390 to 750 nm, and its place is only rough.", "Local fields would change ε most for light polarised perpendicular to its layers.", "The lowest plasmon is taken as the first energy at which ε₁ rises through zero with an ε₂ under 2, or under 5 if that zero is sharp. The strongest peak of energy loss can lie far higher. Over 8 eV ε₁ often grazes zero, so the plasmon can be many eV wide, and another zero could have counted. Its energy hasn't been tested against measurement."], "structure": {"cell": {"a": 3.987, "c": 38.052}, "sites": [["Y", "6c", 0, 0, 0.1251], ["Y", "6c", 0, 0, 0.3749], ["P", "3a", 0, 0, 0], ["P", "6c", 0, 0, 0.247]], "relaxed_in": "r²SCAN+rVV10", "starting_structure": "a calculated one from the Alexandria database"}, "values": {"unscreened_plasma_energy_of_free_electrons_eV": 2.43, "least_unscreened_plasma_energy_over_polarisations_eV": 1.1, "polarisation_of_plasmon_and_onset": "across c", "lowest_plasmon_eV": 15.84, "interband_onset_eV": null, "reflectance_percent": {"450 nm": 33, "550 nm": 23, "633 nm": 37, "650 nm": 40}, "permittivity_at_633_nm": {"ε1": 1.2, "ε2": 6.1}, "dip_in_reflectance": {"wavelength_nm": 570, "reflectance_percent": 21}, "interband_ε2": {"0.5 eV": 18, "0.75 eV": 25, "1 eV": 24, "1.25 eV": 15, "1.5 eV": 11, "2 eV": 5.6, "3 eV": 8.8, "5 eV": 7.1}, "colour_CIELAB": {"L*": 58, "a*": 12, "b*": -8, "C*": 15}, "sunlight_absorbed_by_an_opaque_piece_percent": 59, "daylight_through_a_10_nm_film_percent": 58, "width_of_hyperbolic_range_eV": 0.11, "absorption_of_a_small_sphere_in_water_um2_per_um3": {"400 to 700 nm": 16, "700 to 1350 nm": 9.5}, "mean_interband_ε2_from_800_to_2500_nm": 19}, "ground_state": {"method": "r²SCAN+rVV10", "program": "dft", "energy_above_hull_meV_per_atom": 26, "magnetic_order": "none"}, "notes_on_the_results": {"notes": ["The free electrons' plasma energy is 2.43 eV (2.9 across c and 1.1 along c). The plasmon is given for light polarised across c, where the crystal conducts best. That polarisation's ε₁ first rises through zero at 0.57 eV, but with an ε₂ of 17 that is too damped to count as a plasmon. The lowest zero that is sharp, or has little loss, is the plasmon at 15.84 eV. By axis, the lowest plasmons are: none under 8 eV (a zero at 0.57 eV is too damped) across c and 2.10 eV (a zero at 0.11 eV is too damped) along c.", "Up to 8 eV, the mean ε₂ of the transitions between bands has local peaks of 27 at 0.9 eV and 9.0 at 3.1 eV. For light polarised across c, the ε₂ of the transitions between bands is already over 1 at 0.3 eV, the lowest energy that is looked at, so no onset is given. A clear window, in which it stays under 1 just above the plasmon, is looked for only where the plasmon lies under 5 eV.", "At 633 nm, by axis, ε is 3.6 + 6.9i across c and −3.5 + 4.5i along c. Depending on the polarisation, it reflects 30% across c and 52% along c, a contrast of 23 points by the unrounded values.", "Between 0.5 and 5 eV, a small sphere of it in water absorbs with its most prominent peak at 2.02 eV, where its cross-section for each volume is 28 μm² per μm³ and ε is −2.2 + 3.5i for the polarisation that absorbs most. By 5 eV that cross-section has risen further, to 44. The sphere's plasmon needs ε₁ near −3.5 and a small ε₂.", "From 0.3 eV, the lowest energy that is looked at, to 0.41 eV the crystal is hyperbolic: ε₁ is negative for one polarisation and positive for another, and in both larger in size than ε₂. The loss matters least at 0.30 eV, where ε is −56 + 38i across c and 38 + 28i along c. Its upper end is set by the negative ε₁, and just beyond it ε is −21 + 21i across c."]}, "run_times": {"this_property": ["r²SCAN+rVV10 single point with independent-particle optics (7 atoms, 432 k-points, 99 bands, k·p interpolation between the k-points): 41 s on 4 vCPUs (AMD EPYC)."]}}